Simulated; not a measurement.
{"formula": "MnAg3Zn4", "space_group": "P4/mmm", "property": "magnetic moments under pressure", "method": {"name": "r²SCAN, from cells of slightly less and more volume with the shape and atoms relaxed, at 0 K", "program": "dft", "known_error": "In our tests of r²SCAN on three strongly magnetic metals, the net moment's fall with pressure was within 12% of the measured one in two of them, but three times too small in YFe₂, and in 29 crystals whose d ln m/d ln V was 1 or more, another meta-GGA found no magnetic order in half, and typically differed by a factor of two in the rest."}, "notes": ["The remaining notes are on the crystal's structure and ground state.", "r²SCAN can give a metal moments that are too large, or that the real one lacks, and can choose the wrong order."], "caution": "The crystal's structure or ground state is in some doubt; see the notes after the results.", "values": {"log_moment_slope_with_log_volume": null, "hydrostatic_bulk_modulus_GPa": null}, "structure": {"cell": {"a": 2.895, "c": 14.568}, "sites": [["Mn", "1a", 0, 0, 0], ["Ag", "1b", 0, 0, 0.5], ["Ag", "2g", 0, 0, 0.2462], ["Zn", "2h", 0.5, 0.5, 0.1192], ["Zn", "2h", 0.5, 0.5, 0.3726]], "relaxed_in": "r²SCAN", "starting_structure": "a calculated one from the Alexandria database"}, "ground_state": {"method": "r²SCAN", "program": "dft", "energy_above_hull_meV_per_atom": 24, "magnetic_order": "ferromagnetic", "kind_of_order_is_decided_in_this_method": false}, "notes_on_the_results": {"notes": ["Under pressure the cell shears or folds, by up to 102.3%, so no slope is given.", "The remaining notes are on the crystal's structure and ground state.", "The magnetic order is undecided, since the lowest states are too close to rank with confidence."]}, "run_times": {"this_property": ["r²SCAN relaxation in a fixed cell, 5 runs (8 atoms, 864 k-points, spin-polarised): from 23 s to 32 s (both of those: 3 steps) on 16 vCPUs (AMD EPYC), summing to 2.3 min."]}}